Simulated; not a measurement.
{"formula": "Mg7Pd2Zn2", "space_group": "C2/m", "property": "orbital make-up of the electronic states", "method": {"name": "r²SCAN, with Löwdin's projections of the states", "program": "our DFT code", "known_error": "In our tests on 61 crystals, our DFT code and VASP agreed within 0.05 eV on a centre and 1 point on a share nine times in ten, but another choice of orbitals often changes a share by 10 to 60% of itself, and typically moves a centre by 0.1 eV, or by 0.3 for an early metal's d and 0.7 for a metal's p."}, "notes": ["Our DFT code projects the states on free atoms' orbitals, made orthogonal by Löwdin's method, and our own script averages over energy, so counts and shares are approximate.", "A shell's centre is the mean energy of the middle 80% of its filled states, over all its element's atoms, and its marks are the means around their 10% and 90% points. Its count includes its share of the bonds, so a formally empty shell has one too.", "In our tests against measurement (in arXiv:1505.05245 and arXiv:2007.11150), r²SCAN put the d states of Zn and Cd 1.6 to 3.2 eV too high.", "Energies are from the Fermi level, and states are counted down to −12 eV, or −17 for Zn 3d. A shell may have gaps between its marks, so its centre is a mean and needn't be a level. Weight in a distant band can pull a mark far out, and the centre too.", "Densities of states are of both spins, and are converged to about 5%, except beside narrow peaks and in dips. Those at the Fermi level are averaged over about 0.1 eV, so beside a steep edge they take in its tail."], "caution": "Some of these results are doubtful; see the notes after them.", "structure": {"cell": {"a": 7.127, "b": 8.117, "c": 7.199, "beta": 106.18}, "sites": [["Mg", "2a", 0, 0, 0], ["Mg", "4i", 0.1637, 0, 0.4232], ["Mg", "8j", 0.2063, 0.3125, 0.182], ["Pd", "4i", 0.3828, 0, 0.1684], ["Zn", "4h", 0, 0.3186, 0.5]], "relaxed_in": "r²SCAN", "starting_structure": "a calculated one from the Alexandria database"}, "values": {"filled_shells": {"Pd 4d": {"electrons_per_atom": 9.7, "centre_eV": -3.37, "lower_mark_eV": -4.2, "upper_mark_eV": -2.4}, "Zn 3d": {"electrons_per_atom": 10.0, "centre_eV": -7.46, "lower_mark_eV": -7.6, "upper_mark_eV": -7.3}}, "states_at_the_fermi_level_per_eV_per_atom": 0.28, "mean_states_per_eV_per_atom_in_ranges_from_the_fermi_level": {"−1.5 to 0 eV": 0.36, "−0.3 to 0 eV": 0.31, "0 to 0.3 eV": 0.26, "0 to 1.5 eV": 0.28}, "shares_at_the_fermi_level_percent": {"Pd 4d": 6, "the rest": 94}, "states_at_the_fermi_level_per_eV_per_atom_of_its_element": {"Pd 4d": 0.089, "Zn 3d": 0.004}}, "ground_state": {"method": "r²SCAN", "program": "our DFT code", "energy_above_hull_meV_per_atom": 11, "magnetic_order": "none"}, "notes_on_the_results": {"notes": ["Within 1.5 eV of the Fermi level the density of states, per eV and atom and averaged over about 0.1 eV, is highest (0.41) at −0.80 eV. Within 1.5 eV of the Fermi level it is lowest (0.25) at +1.05 eV.", "The rest of the states lies in shells that aren't named, such as most elements' outer s, or in no orbital, as between the atoms. At the Fermi level it is so large that the named shells are a poor description. Most metals' empty p shells aren't projected on, so their neighbours' counts and shares take in part of that weight."]}, "run_times": {"this_property": ["Our DFT code, r²SCAN single point with density of states (11 atoms, 245 k-points, 1,690-point k-mesh for the density of states): 23 s on 16 vCPUs (AMD EPYC)."]}}